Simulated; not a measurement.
{"formula": "AcHI", "space_group": "R-3m", "property": "plasma frequency and Fermi velocity", "method": {"name": "r²SCAN+rVV10", "program": "The DFT code and BoltzTraP2 26.3.1", "known_error": "In our tests on 28 metals, its plasma frequencies missed the measured ones by 13% in the median and were mostly too high, most of all in the magnets Fe and FeSn, at 1.7 and 2.6 times the measured."}, "notes": ["BoltzTraP2 interpolated the bands from 362 irreducible k-points. The sums over the Fermi surface are at 300 K, without spin–orbit coupling. The plasma frequency is Drude's, unscreened. All electrons are taken to have one mean free path λ, which isn't calculated. Correlations that make electrons heavier are left out."], "caution": "Some of these results are doubtful; see the notes after them.", "structure": {"cell": {"a": 4.358, "c": 32.766}, "sites": [["Ac", "6c", 0, 0, 0.1196], ["H", "6c", 0, 0, 0.1967], ["I", "6c", 0, 0, 0.3849]], "relaxed_in": "r²SCAN+rVV10", "starting_structure": "a calculated one from the Alexandria database"}, "values": {"plasma_frequency_eV": 1.17, "rms_fermi_velocity_1e5_m_per_s": 3.21, "resistivity_times_mean_free_path_1e-16_ohm_m2": 151, "lowest_plasma_frequency_eV": 0.29, "highest_plasma_frequency_eV": 1.42, "resistivity_times_mean_free_path_along_best_axis_1e-16_ohm_m2": 107, "resistivity_times_mean_free_path_along_worst_axis_1e-16_ohm_m2": 838}, "ground_state": {"method": "r²SCAN+rVV10", "program": "dft", "energy_above_hull_meV_per_atom": 0, "magnetic_order": "none"}, "notes_on_the_results": {"notes": ["The plasma frequency is 1.42 eV in the ab plane and 0.29 along c, with a root mean square of 1.17. On their own k-mesh, these sums have 0.15 states per eV and atom at the Fermi level.", "The resistivity times λ is 107 × 10⁻¹⁶ Ω m² in the ab plane and 838 along c, with a harmonic mean of 151.", "In this method it has few carriers, whose number rests on a slight overlap of the bands, so these figures are only rough."]}, "run_times": {"this_property": ["r²SCAN+rVV10 single point with band energies (6 atoms, 338 k-points, bands at 60 k-points): 52 s on 4 vCPUs (Intel Xeon).", "r²SCAN+rVV10 single point with band energies, 4 runs (6 atoms, 338 k-points): from 18 s (bands at 362 k-points) to 24 s (bands at 130 k-points) on 16 vCPUs (Intel Xeon), summing to 86 s.", "BoltzTraP2, band interpolation and Boltzmann transport, 3 runs (6 atoms, 2 bands): from 2 s (60 irreducible k-points) to 3 s (362 irreducible k-points) on 4 vCPUs (Intel Xeon), summing to 8 s.", "Together these used 27 vCPU-minutes."]}}